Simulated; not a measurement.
{"formula": "CaSi2O5", "space_group": "C2/c", "property": "the elastic constants, and the bulk, shear and Young's moduli, in a hybrid", "method": {"name": "small strains in a hybrid, starting from the crystal as relaxed in PBE0", "program": "dft", "run_in": "PBE0", "as_run": ["The DFT code strained the relaxed crystal in PBE0. Its stresses are corrected for a coarse k-mesh by runs of r²SCAN."], "by_quantity": ["bulk modulus: PBE0, Hill's mean"], "in_general": "The crystal is strained slightly along each independent direction, in the hybrid that relaxed it and its own magnetic order. Each cell's atoms are relaxed on a coarse k-mesh, and r²SCAN's change of stress on a fine one corrects for that, except in a magnetic or correlated insulator, or where a strain nearly closes r²SCAN's gap. The moduli are Hill's means at 0 K. The DFT code relaxes the crystal and each strained cell's atoms, and gives the stresses. Our own scripts combine them and fit the constants."}, "notes": ["The DFT code strained the relaxed crystal in PBE0. Its stresses are corrected for a coarse k-mesh by runs of r²SCAN."], "caution": "Some of these results are doubtful; see the notes after them.", "values": {"bulk_modulus_in_GPa": 180, "shear_modulus_in_GPa": 84, "Young's_modulus_in_GPa": 217}, "structure": {"cell": {"a": 6.366, "b": 8.381, "c": 6.572, "beta": 113.6}, "sites": [["Ca", "4e", 0, 0.328, 0.25], ["Si", "4a", 0, 0, 0], ["Si", "4e", 0, 0.6859, 0.25], ["O", "4e", 0, 0.0589, 0.25], ["O", "8f", 0.0947, 0.2004, 0.6034], ["O", "8f", 0.1981, 0.4335, 0.9112]], "relaxed_in": "PBE0", "starting_structure": "a guess that was made from an entry of the Crystallography Open Database, and that a learned potential may have relaxed"}, "notes_on_the_results": {"notes": ["Elastic constants in GPa (atoms relaxed under strains of about 1%, x along a and y in the plane of a and b): C₁₁ = 271, C₁₂ = 92.6, C₁₃ = 94.9, C₂₂ = 418, C₂₃ = 120, C₃₃ = 378, C₄₄ = 36.1, C₅₅ = 114, C₆₆ = 98.6, C₁₅ = 51.1, C₂₅ = 9.5, C₃₅ = −7.7, C₄₆ = 26.8.", "A polycrystal, by Hill's mean: bulk modulus 180 GPa, shear modulus 83.7 GPa, Young's modulus 217 GPa, Poisson's ratio 0.30. The crystal is so anisotropic that the mean is only a rough guide, since Reuss's and Voigt's bounds put the shear modulus between 67.2 and 100 GPa.", "Held at PBE0's lattice and not its own, and with its atoms relaxed, r²SCAN gives a bulk modulus of 182 GPa and a shear modulus of 76.1 GPa."]}, "run_times": {"this_calculation": ["r²SCAN relaxation in a fixed cell for the elastic constants, 9 runs (16 atoms, 120 k-points): from 7 s to 23 s (both of those: 5 steps) on 16 vCPUs, summing to 1.8 min.", "PBE0 relaxation in a fixed cell for the elastic constants, 8 runs (16 atoms, 3×3×3 k-mesh): from 9 s to 23 s (both of those: 3 steps) on 16 vCPUs, summing to 2.3 min.", "r²SCAN single point for the elastic constants, 16 runs (16 atoms): from 6 s (3×3×3 k-mesh) to 16 s (120 k-points) on 4 vCPUs (AMD EPYC), summing to 2.6 min.", "Together these used 76 vCPU-minutes."]}}